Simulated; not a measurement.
{"formula": "Sr2V2O7", "space_group": "P-1", "property": "infrared spectrum", "method": {"name": "r²SCAN, from the harmonic vibrations at Γ and the Born charges", "program": "dft", "known_error": "In our tests of r²SCAN on 200 measured infrared and Raman lines of 41 crystals, half of the frequencies were within 1.6% and nine in ten within 7%, soft ones worst, but no intensity was compared with a measurement."}, "notes": ["By symmetry, the optical modes are 66Ag, seen in Raman spectra alone; and 63Au, seen in infrared spectra alone.", "The lines are at their harmonic, transverse frequencies. Stability away from Γ wasn't calculated. Only some are described one by one, mostly the strongest. Intensities are areas, averaged over directions and for a mole of the formula as it's written. A relative one has the largest as 100, and is null where symmetry forbids the line. Only the main shares of the kinetic energy are given. A line with no motion named may still stretch bonds.", "The remaining notes are on the crystal's structure and ground state.", "In our tests on thirteen oxides of pentavalent V, the gap in r²SCAN was from 13% narrower than the measured one to 30% wider, and more often wider."], "caution": "Some of these results are doubtful; see the notes after them.", "values": {"infrared_active_lines": 63, "strongest_line_cm-1": 730, "its_intensity_km_per_mol": 1273, "total_intensity_km_per_mol": 7148, "highest_polar_longitudinal_frequency_cm-1": 970, "lines": [{"frequency_cm-1": 46, "symmetry": "Ag", "relative_intensity": null, "raman_active": true, "kinetic_energy": "Sr 68%, O 18%"}, {"frequency_cm-1": 730, "symmetry": "Au", "relative_intensity": 100, "raman_active": false, "kinetic_energy": "O 74%, V 26%", "motion": "stretches V–O antisymmetrically"}, {"frequency_cm-1": 765, "symmetry": "Au", "relative_intensity": 43, "raman_active": false, "kinetic_energy": "O 71%, V 29%", "motion": "stretches V–O antisymmetrically"}, {"frequency_cm-1": 819, "symmetry": "Au", "relative_intensity": 86, "raman_active": false, "kinetic_energy": "O 67%, V 33%", "motion": "stretches V–O antisymmetrically"}, {"frequency_cm-1": 832, "symmetry": "Au", "relative_intensity": 69, "raman_active": false, "kinetic_energy": "O 69%, V 31%", "motion": "stretches V–O antisymmetrically"}, {"frequency_cm-1": 887, "symmetry": "Au", "relative_intensity": 21, "raman_active": false, "kinetic_energy": "O 72%, V 27%", "motion": "stretches V–O antisymmetrically"}, {"frequency_cm-1": 896, "symmetry": "Au", "relative_intensity": 38, "raman_active": false, "kinetic_energy": "O 69%, V 31%", "motion": "stretches V–O antisymmetrically"}, {"frequency_cm-1": 909, "symmetry": "Au", "relative_intensity": 27, "raman_active": false, "kinetic_energy": "O 81%, V 19%", "motion": "stretches V–O"}, {"frequency_cm-1": 913, "symmetry": "Au", "relative_intensity": 16, "raman_active": false, "kinetic_energy": "O 78%, V 22%", "motion": "stretches V–O"}, {"frequency_cm-1": 948, "symmetry": "Au", "relative_intensity": 7, "raman_active": false, "kinetic_energy": "O 74%, V 26%", "motion": "stretches V–O"}], "all_absorbing_lines_cm-1": [48, 50, 60, 70, 86, 93, 110, 114, 122, 125, 130, 135, 136, 139, 147, 152, 163, 167, 172, 176, 180, 192, 200, 201, 205, 212, 218, 233, 253, 256, 270, 274, 278, 324, 325, 349, 356, 362, 371, 378, 381, 386, 390, 400, 407, 414, 423, 594, 598, 730, 765, 819, 832, 845, 862, 868, 887, 896, 904, 909, 913, 932, 948], "their_relative_intensities": [1, 0, 1, 1, 3, 0, 5, 5, 1, 0, 4, 1, 5, 11, 4, 4, 8, 1, 2, 3, 3, 4, 3, 1, 2, 3, 0, 2, 1, 2, 1, 1, 0, 1, 1, 0, 0, 1, 1, 6, 7, 1, 2, 0, 4, 1, 2, 3, 5, 100, 43, 86, 69, 12, 11, 8, 21, 38, 2, 27, 16, 6, 7]}, "structure": {"cell": {"a": 7.051, "b": 7.098, "c": 12.981, "alpha": 99.21, "beta": 93.59, "gamma": 90.84}, "sites": [["Sr", "2i", 0.0751, 0.3419, 0.3444], ["Sr", "2i", 0.2469, 0.7335, 0.1536], ["Sr", "2i", 0.329, 0.2857, 0.6389], ["Sr", "2i", 0.3656, 0.874, 0.862], ["V", "2i", 0.1581, 0.8188, 0.4172], ["V", "2i", 0.1649, 0.196, 0.0891], ["V", "2i", 0.2205, 0.3987, 0.8909], ["V", "2i", 0.4453, 0.802, 0.6132], ["O", "2i", 0.0088, 0.3266, 0.5455], ["O", "2i", 0.0075, 0.8715, 0.8407], ["O", "2i", 0.0495, 0.9711, 0.3505], ["O", "2i", 0.0732, 0.2826, 0.9722], ["O", "2i", 0.0742, 0.4341, 0.7887], ["O", "2i", 0.3004, 0.6747, 0.3405], ["O", "2i", 0.3013, 0.3628, 0.1651], ["O", "2i", 0.3025, 0.6585, 0.6705], ["O", "2i", 0.3042, 0.9362, 0.5304], ["O", "2i", 0.3089, 0.0091, 0.0534], ["O", "2i", 0.3132, 0.6032, 0.9575], ["O", "2i", 0.3842, 0.3183, 0.4508], ["O", "2i", 0.3914, 0.2525, 0.8405], ["O", "2i", 0.4587, 0.034, 0.2901]], "relaxed_in": "r²SCAN", "starting_structure": "a calculated one from the Materials Project"}, "ground_state": {"method": "r²SCAN", "program": "dft", "energy_above_hull_meV_per_atom": 0, "magnetic_order": "none"}, "notes_on_the_results": {"notes": ["The second strongest line, at 819 cm⁻¹, is 86% as strong as the strongest, so a small error could make them change places.", "The Born charges, as means over directions and each element's atoms, are 2.72 for Sr, 3.42 for V and −1.75 for O."]}, "run_times": {"this_property": ["r²SCAN DFPT Γ-point phonons, permittivity and Born charges with their ground state (44 atoms, 18 k-points): 76 min on 16 vCPUs (AMD EPYC)."]}}